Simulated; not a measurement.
{"formula": "C14H20CoCuN4O12", "space_group": "P-1", "property": "relaxed structure and formation energy", "method": {"name": "r²SCAN+rVV10", "program": "dft", "known_error": "On molecular and organic crystals with hydrogen in our tests, none with a Hubbard U, it put 14 formation energies 0.1 eV per atom below their measured enthalpies, and made volumes 5% too small, on average. Its competing phases and elements may have used one too. Put on one zero, their energies agreed within 0.13 meV per atom in nine of ten, but about one magnetic run in fifty ended in another state."}, "notes": ["The hull is built from a list of measured and predicted phases of these elements, in the same method. Most of those were relaxed by a learned potential and then loosely by DFT, which in a few left the potential's cell as it was.", "In our tests the cohesive energies of 22 transition metals missed by 0.4 eV per atom on average, and a compound carries its elements' errors in proportion.", "The formation energy leaves out zero-point energy, which matters with so much hydrogen, and in our tests those of compounds rich in N–H bonds lay 0.06 to 0.19 eV per atom below their measured enthalpies.", "An organic compound can lie far above the hull and still keep, since its bonds change only over high barriers.", "The groups are judged by their atoms' distances, and leave out bonds to metals.", "A label such as N1 counts that element's sites, in the structure's order.", "Our list of phases has no other structure of this formula, so none was compared.", "r²SCAN binds monovalent Cu in oxides too weakly against divalent Cu and the metal, by about 0.1 eV for each Cu atom in our test against measurement. So it makes Cu₂O unstable against CuO and Cu, though the real one is stable.", "Without a U, the gap in r²SCAN+rVV10 of a compound with moments on an open d shell can be several times too narrow.", "r²SCAN+rVV10 can choose the wrong magnetic order, or give one to a crystal that really has none."], "caution": "Some of these results are doubtful; see the notes after them.", "structure": {"cell": {"a": 7.031, "b": 8.321, "c": 9.216, "alpha": 103.3, "beta": 105.87, "gamma": 108.16}, "sites": [["N", "2i", -0.0047, 0.7502, 0.9536], ["N", "2i", 0.3152, 0.1204, 0.0411], ["H", "2i", -0.0042, 0.707, 0.8408], ["H", "2i", 0.1288, 0.7518, 0.0337], ["H", "2i", 0.1791, 0.3498, 0.9132], ["H", "2i", 0.2464, 0.5119, 0.1027], ["H", "2i", 0.2711, 0.3684, 0.4364], ["H", "2i", 0.3257, 0.553, 0.4067], ["H", "2i", 0.3341, 0.0911, 0.9338], ["H", "2i", 0.4072, 0.0739, 0.1125], ["H", "2i", 0.4241, 0.3479, 0.243], ["H", "2i", 0.4653, 0.6086, 0.9005], ["Cu", "1a", 0, 0, 0], ["Co", "1g", 0, 0.5, 0.5], ["C", "2i", 0.1052, 0.8218, 0.438], ["C", "2i", 0.1513, 0.9859, 0.3965], ["C", "2i", 0.2055, 0.3698, 0.0396], ["C", "2i", 0.2562, 0.8647, 0.5983], ["C", "2i", 0.3433, 0.1262, 0.5328], ["C", "2i", 0.387, 0.3173, 0.1144], ["C", "2i", 0.4072, 0.053, 0.66], ["O", "2i", 0.0396, 0.3331, 0.6402], ["O", "2i", 0.0503, 0.0097, 0.2762], ["O", "2i", 0.2046, 0.4472, 0.3979], ["O", "2i", 0.2466, 0.7503, 0.6671], ["O", "2i", 0.43, 0.2841, 0.538], ["O", "2i", 0.4456, 0.8654, 0.2054]], "relaxed_in": "r²SCAN+rVV10", "before_relaxation": {"source": "a measured one from the Crystallography Open Database", "space_group": "P-1", "cell": {"a": 7.159, "b": 8.47, "c": 9.353, "alpha": 101.79, "beta": 106.69, "gamma": 109.67}, "sites": [["N", "2i", 0.0021, 0.7574, 0.9526], ["N", "2i", 0.3138, 0.1337, 0.0431], ["H", "2i", 0.0061, 0.7223, 0.8542], ["H", "2i", 0.1219, 0.7611, 0.0265], ["H", "2i", 0.1759, 0.3624, 0.9317], ["H", "2i", 0.2266, 0.4937, 0.102], ["H", "2i", 0.256, 0.37, 0.446], ["H", "2i", 0.311, 0.557, 0.415], ["H", "2i", 0.3352, 0.1134, 0.9499], ["H", "2i", 0.3956, 0.0948, 0.11], ["H", "2i", 0.4167, 0.3554, 0.2319], ["H", "2i", 0.4922, 0.6046, 0.9011], ["Cu", "1a", 0, 0, 0], ["Co", "1g", 0, 0.5, 0.5], ["C", "2i", 0.1101, 0.8217, 0.4399], ["C", "2i", 0.1578, 0.9859, 0.4012], ["C", "2i", 0.1957, 0.3707, 0.0426], ["C", "2i", 0.2582, 0.8638, 0.601], ["C", "2i", 0.3435, 0.126, 0.5394], ["C", "2i", 0.3795, 0.3256, 0.1163], ["C", "2i", 0.4061, 0.0522, 0.666], ["O", "2i", 0.0319, 0.3329, 0.6404], ["O", "2i", 0.0613, 0.0077, 0.2783], ["O", "2i", 0.205, 0.4467, 0.4038], ["O", "2i", 0.2487, 0.747, 0.6672], ["O", "2i", 0.429, 0.2836, 0.5475], ["O", "2i", 0.4506, 0.8677, 0.2002]]}}, "values": {"formation_energy_eV_per_atom": -0.543, "energy_above_hull_meV_per_atom": 202, "cohesive_energy_eV_per_atom": 4.72, "band_gap_eV": 1.21, "gap_is_direct": false, "least_direct_gap_eV": 1.24, "density_g_per_cm3": 2.01, "volume_Å3_per_atom": 8.89, "magnetic_order": "ferrimagnetic", "kind_of_order_is_decided_in_this_method": false, "net_moment_μB_per_formula_unit": 2.0, "covalent_groups_of_non_metals_per_formula_unit": {"C2H8N2": 2, "H2O": 2, "C5O5": 2}, "dimensions_of_bonding": 1, "is_polar": false, "nearest_neighbours_Å": {"H–O": 0.98, "N–H": 1.02, "H–C": 1.09, "C–O": 1.24, "N–Cu": 2.01, "Co–O": 2.02}, "neighbours": {"N1 and N2": "2 H at 1.02 Å (107 to 109° apart), 1 C at 1.48 Å and 1 Cu at 2.01 Å (C–N–Cu 108 to 109°)", "H1, H2 and H8": "1 N at 1.02 Å, facing 1 O at 2.09 to 2.16 Å (N–H···O 143 to 157°)", "H3, H4, H9 and H10": "1 C at 1.09 to 1.10 Å", "H5 and H6": "1 O at 0.98 to 0.99 Å, facing 1 O at 1.67 to 1.68 Å (O–H···O 164 to 165°)", "H7": "1 N at 1.02 Å, facing 1 O at 2.26 Å (N–H···O 148°)", "Cu": "4 N at 2.01 Å and 2 O at 2.45 Å [CuN₄O₂ octahedron, uneven bonds, angles 84 to 96°]", "Co": "6 O (2 at 2.02 and 4 at 2.13 Å) [CoO₆ octahedron, angles 81 to 99°]", "C1, C2, C4, C5 and C7": "1 O at 1.24 to 1.25 Å and 2 C at 1.45 to 1.48 Å", "C3 and C6": "2 H at 1.09 to 1.10 Å (107 to 109° apart), 1 N at 1.48 Å and 1 C at 1.52 Å (N–C–C 108 to 109°)", "O1 and O4": "1 C at 1.25 Å and 1 Co at 2.13 Å (C–O–Co 108°)", "O2": "1 C at 1.24 Å and 1 Cu at 2.45 Å (C–O–Cu 147°)", "O3": "2 H at 0.98 and 0.99 Å (105° apart) and 1 Co at 2.02 Å", "O5 and O6": "1 C at 1.24 to 1.25 Å"}, "lowest_mixture_of_other_formulas": [{"formula": "(NH4)4(CO3)(HCO3)2·H2O", "space_group": "Fmm2", "share_of_atoms": 0.474, "formation_energy_eV_per_atom": -0.915, "structure_is_from": "the Materials Project"}, {"formula": "NH4HCO3", "space_group": "Pccn", "share_of_atoms": 0.256, "formation_energy_eV_per_atom": -0.965, "structure_is_from": "the Materials Project"}, {"formula": "C", "share_of_atoms": 0.205}, {"formula": "Co3O4", "space_group": "Fd-3m", "share_of_atoms": 0.045, "formation_energy_eV_per_atom": -1.409, "structure_is_from": "the Materials Project"}, {"formula": "Cu", "share_of_atoms": 0.019}], "energy_above_that_mixture_meV_per_atom": 202}, "measured": ["Measured at 150 K: a = 7.159 Å, b = 8.470 Å, c = 9.353 Å, α = 101.79°, β = 106.69° and γ = 109.67° (Wang et al., Crystal Growth & Design, 2009; COD 4509088). The relaxed volume is 4.1% smaller. In the measured cell, the relaxed fractional coordinates put every atom but H within 0.12 Å of its measured place, and every H within 0.23 Å. A measured place of H is often rough, above all where it was found with X-rays, which hardly see H and put it too near the atom that it is bonded to."], "notes_on_the_results": {"notes": ["DFT reaches this structure both by itself and after a learned potential has taken the relaxation's first steps. No distortion of lower symmetry was looked for, except any that an order of spins or orbitals brings, so the crystal may be unstable against one.", "The lowest orders that were compared lie within 1 meV per magnetic atom of each other, so in this method the crystal would order only below about 10 K, if at all, unless other pairs of spins couple more strongly.", "The strongest bonds, judged by their lengths, form chains, and the shortest contact between those is H–O at 1.67 Å. Between atoms other than H it is O–O at 2.63 Å.", "The formation energy is relative to N₂ molecules, H₂ molecules, fcc Cu, ferromagnetic fcc Co (lower in r²SCAN+rVV10 than its usual form), graphite and O₂ molecules.", "The magnetic order is undecided, since the lowest states are too close to rank with confidence.", "The band gap is indirect, from the zone-boundary point k = (0, 0.5, −0.5) to a point near k = (−0.29, 0.02, 0.38). Both edges of the gap belong to the minority spin. The least direct gap within one spin lies at a point near k = (−0.31, 0.02, 0.4). Here k is in the reciprocal axes of the conventional cell."]}, "run_times": {"relaxation_and_ground_state": ["The learned potential PET-OMat, first guess at the structure, which DFT may not use (52 atoms): 20 s on 4 vCPUs (Intel Xeon).", "r²SCAN+rVV10 single point, 21 runs: from 10 s (52 atoms, 18 k-points, light settings) to 30 s (104 atoms, 9 k-points, spin-polarised, light settings) on 16 vCPUs (AMD EPYC), summing to 6.6 min.", "r²SCAN+rVV10 relaxation, 6 runs (spin-polarised): from 33 s (52 atoms, 12 k-points, 10 steps) to 3.5 min (104 atoms, 48 k-points, 2 steps) on 16 vCPUs (AMD EPYC), summing to 9.0 min.", "r²SCAN+rVV10 single point with band energies, 3 runs (52 atoms, 96 k-points, spin-polarised): from 63 s (bands at 38 k-points) to 3.9 min (bands at 108 k-points) on 16 vCPUs, summing to 6.1 min.", "Together these used 5.8 vCPU-hours."]}}